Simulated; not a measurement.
{"title": "Dissociative adsorption, on bare Rh(111): TaCl₅ dissociates at its bond to Cl", "sort": "dissociative adsorption", "process": "Steps of this sort occur in chemical vapour and atomic layer deposition. These molecules and this surface are one of many combinations that were calculated for comparison, and need not be a working process.", "equation": "TaCl₅ → TaCl₄* + Cl*", "notation": "A star marks what is bound to the surface.", "surface": "bare Rh(111)", "molecules": ["TaCl₅, tantalum pentachloride"], "series": [{"series": "on several surfaces: TaCl₅ dissociates at its bond to Cl", "what_changes": "the surface", "here": "bare Rh(111)"}, {"series": "on bare Rh(111): MCl₅ dissociates at its bond to Cl", "what_changes": "the central atom M", "here": "Ta"}, {"series": "on bare Rh(111): TaL₅ dissociates at its bond to L", "what_changes": "the ligand L", "here": "Cl"}], "method": {"slab": "The slab was cut from the bulk crystal, with 4 atomic layers. The lowest 2 are held at the bulk's places. The cell has r²SCAN+rVV10's own lattice constants. For this record DFT relaxed all but the 32 held atoms of the slab's 64 (Rh₆₄), in a periodic cell of 10.71 by 10.71 Å at 120° (0.99 nm²) that is 27.5 Å high.", "dft": "Plane-wave PAW DFT in our DFT code, with a cutoff of 510 eV (around which the plane waves fade out), a 3×3 mesh of k-points centred on Γ, Gaussian smearing of 0.2 eV and a dipole correction. Each gas is one molecule in a box, at the same cutoff. Structures were converged on r²SCAN+rVV10's own forces, to 0.03 eV/Å unless a doubt says otherwise, by our optimiser, in which a learned potential only chooses the next point. Each energy is then a single point with a search for lower electronic states, magnetic ones included. That search keeps the metal's magnetic order. The values in rev-vdW-DF2 and RPBE are such single points on r²SCAN+rVV10's structures, and not those methods' own minima or saddles. RPBE has no dispersion term, so can put a state that dispersion binds, as it does a large adsorbed molecule, far too high.", "search": "Paths were searched with the potential PET-MAD (PET-MAD-S 1.6, learned from r²SCAN without spin), with D3(BJ) added. From 6 choices of reacting atoms it relaxed 209 poses with the bonds half made, tried to climb from 32 of them to saddles, and drove the bonds from 20 other starts, and found 44 paths, repeats included. The choices were of these sorts: over one Rh atom; with the molecule's Ta brought to a Rh atom bonded to nine Rh, and its Cl to a Rh atom bonded to nine Rh; with only the ligand brought to a Rh atom bonded to nine Rh. A second learned potential made 175 further searches for saddles and relaxed 200 poses of the adsorbed gas. 3 of the lowest paths were then tried in DFT. The record gives one that runs downhill from the gas if there is one, and otherwise the lowest, preferring those without side reactions. Each saddle has a negative curvature in DFT, and was followed down on both sides. A lower path, or another reaction altogether, may exist. Any barrier between the gas and the path's start wasn't searched for in DFT.", "zero_point_terms": "They are harmonic, from the vibrations of 7 atoms at and around the reacting bonds, with all the others held. Each is for r²SCAN+rVV10's own states, and needn't suit a method whose value is between others.", "warnings": "The optimiser's points go through the program's interface for dynamics, which can warn of a trajectory's energy whenever the search jumps to an unrelated structure. A real change of electronic state at a given structure shows against its single point, and is then listed as a doubt."}, "known_errors": ["This sort of step missed our check against measurements. Against 10 barriers from the gas to the dissociation of H₂, CH₄ and NH₃ on elemental metals, derived from experiments, r²SCAN+rVV10 was off by 0.34 eV on average (55% of their mean size), and too low in 9. Of 24 differences over 0.3 eV between those cases, r²SCAN+rVV10 had the right sign in 24, and was off by 0.26 eV (35%) on average. Most of the references are for a rigid face, where ours relaxes. That of H₂ on Ru is on the way in from the gas, where ours is a later saddle. No precursor was checked.", "In 97 random steps of this kind, searched with one potential, a second search with twice the tries found a path more than 0.1 eV lower, or one with no barrier, in 16, where barriers averaged 0.9 eV. Three slower ones hadn't ended, and neither search can find a mechanism that wasn't among its routes.", "On our structures, mostly of non-metals, VASP's single points repeated 133 of r²SCAN+rVV10's barriers to 0.008 eV on average (1% of their mean size), and 159 reaction energies to 0.012 eV (1%). A finer k-mesh moved such values by under 0.01 eV on average (under 1%), and by 0.17 eV at most.", "Energies are electronic ones, extrapolated to no smearing, with no zero-point, thermal or entropy terms and no spin–orbit coupling. They hold for this slab and coverage, and the slab's size wasn't varied for this case."], "doubts": ["Some of these results are doubtful; see the notes after them."], "reacting_bonds": {"site_and_mechanism": "with only the ligand brought to a Rh atom bonded to nine Rh", "bonds_to_break": ["Ta65–Cl67"], "pairs_that_the_search_drew_together": ["Cl67–Rh55"]}, "outcome": "One saddle was found on the path.", "values": [{"quantity": "barrier", "definition": "The energy of the saddle less that of the adsorbed complex. The path itself starts 0.04 eV above the latter, and no barrier between those two was calculated.", "eV": {"r²SCAN+rVV10": 0.07, "rev-vdW-DF2": 0.06, "RPBE": 0.02}, "agreement": "The slab's 2 methods with dispersion span 0.01 eV.", "zero_point_term_to_add_eV": {"r²SCAN+rVV10": 0.0}}, {"quantity": "saddle's energy from the gas", "definition": "The energy of the saddle less that of the reactants apart. It's negative where the saddle lies below the gas's level.", "eV": {"r²SCAN+rVV10": -3.47, "rev-vdW-DF2": -2.85, "RPBE": -0.63}, "agreement": "The slab's 2 methods with dispersion agree on the sign, and span 0.62 eV, or 18% of r²SCAN+rVV10's value. RPBE, without dispersion, has the same sign as r²SCAN+rVV10.", "zero_point_term_to_add_eV": {"r²SCAN+rVV10": 0.0}}, {"quantity": "reverse barrier", "definition": "The energy of the saddle less that of the path's end.", "eV": {"r²SCAN+rVV10": 0.48, "rev-vdW-DF2": 0.42, "RPBE": 0.38}, "agreement": "The slab's 2 methods with dispersion span 0.06 eV, or 12% of r²SCAN+rVV10's value.", "zero_point_term_to_add_eV": {"r²SCAN+rVV10": -0.01}}, {"quantity": "adsorption energy", "definition": "The energy of the adsorbed complex less that of the reactants apart. It's negative where the gas binds, before it reacts. Only places near the reacting sites were searched.", "eV": {"r²SCAN+rVV10": -3.54, "rev-vdW-DF2": -2.91, "RPBE": -0.65}, "agreement": "The slab's 2 methods with dispersion agree on the sign, and span 0.63 eV, or 18% of r²SCAN+rVV10's value. RPBE, without dispersion, has the same sign as r²SCAN+rVV10.", "zero_point_term_to_add_eV": {"r²SCAN+rVV10": 0.0}}, {"quantity": "reaction energy", "definition": "The energy of the path's end less that of the reactants apart. It's negative where the step releases energy. The product is the minimum in which this path ends, and may not be the lowest.", "eV": {"r²SCAN+rVV10": -3.95, "rev-vdW-DF2": -3.27, "RPBE": -1.01}, "agreement": "The slab's 2 methods with dispersion agree on the sign, and span 0.68 eV, or 17% of r²SCAN+rVV10's value. RPBE, without dispersion, has the same sign as r²SCAN+rVV10.", "zero_point_term_to_add_eV": {"r²SCAN+rVV10": 0.01}}, {"quantity": "reaction energy to the lowest product found", "definition": "The same equation's energy, to the lowest product of a separate search over sites and conformers, which a learned potential proposed and DFT relaxed. No path to that product was calculated. This case's series take this value. Its route or site, before it relaxed: with only the ligand brought to a Rh atom bonded to nine Rh. In it Ta65 is bonded to Cl67, Rh54, Cl69, Cl70, Cl68, Rh49, Rh53 and Rh50; Cl66 is bonded to Rh60, Rh56 and Rh55.", "eV": {"r²SCAN+rVV10": -4.05, "rev-vdW-DF2": -3.35, "RPBE": -1.11}, "agreement": "The slab's 2 methods with dispersion agree on the sign, and span 0.70 eV, or 17% of r²SCAN+rVV10's value. RPBE, without dispersion, has the same sign as r²SCAN+rVV10."}], "rate_constants": {"about": "log₁₀ of rates in s⁻¹ over one saddle at one site, by harmonic transition-state theory. Each takes its method's energies, and r²SCAN+rVV10's quantum vibrations of the atoms that the zero-point terms cover, with those under 50 cm⁻¹ raised to that. The spread is that of the methods with dispersion. It isn't the whole error, since tunnelling, other paths, anharmonic motion and the other atoms' entropy are left out. None is given where a barrier is too low for the theory, or from a molecule that the method binds by under 3kT. They haven't been checked against measurements, and aren't rates of growth or etching.", "tables": [{"of": "From the adsorbed complex over the saddle. The molecule can desorb instead, so this doesn't rank gases by how readily they react.", "rates": [{"celsius": 100, "log10_per_second": {"r²SCAN+rVV10": 11.2, "rev-vdW-DF2": 11.3, "RPBE": null}, "spread_in_decades": 0.1}, {"celsius": 200, "log10_per_second": {"r²SCAN+rVV10": 11.4, "rev-vdW-DF2": 11.5, "RPBE": null}, "spread_in_decades": 0.1}, {"celsius": 300, "log10_per_second": {"r²SCAN+rVV10": 11.5, "rev-vdW-DF2": 11.6, "RPBE": null}, "spread_in_decades": 0.1}, {"celsius": 400, "log10_per_second": {"r²SCAN+rVV10": 11.6, "rev-vdW-DF2": 11.7, "RPBE": null}, "spread_in_decades": 0.1}]}, {"of": "Backwards from the path's end over the saddle.", "rates": [{"celsius": 100, "log10_per_second": {"r²SCAN+rVV10": 6.0, "rev-vdW-DF2": 6.8, "RPBE": 7.4}, "spread_in_decades": 0.8}, {"celsius": 200, "log10_per_second": {"r²SCAN+rVV10": 7.4, "rev-vdW-DF2": 8.0, "RPBE": 8.5}, "spread_in_decades": 0.6}, {"celsius": 300, "log10_per_second": {"r²SCAN+rVV10": 8.3, "rev-vdW-DF2": 8.8, "RPBE": 9.2}, "spread_in_decades": 0.5}, {"celsius": 400, "log10_per_second": {"r²SCAN+rVV10": 8.9, "rev-vdW-DF2": 9.3, "RPBE": 9.6}, "spread_in_decades": 0.4}]}]}, "notes": ["In rev-vdW-DF2 the atoms' moments differ much from r²SCAN+rVV10's in the surface before the step, the saddle, the path's end and the adsorbed complex.", "In RPBE the atoms' moments differ much from r²SCAN+rVV10's in the surface before the step, the saddle, the path's end and the adsorbed complex."], "states": {"about": "All of these are r²SCAN+rVV10's, unless a key names another method. An atom's number is its place in the cell, and a bonded neighbour is any atom within about 1.3 times the sum of the covalent radii, which at a saddle can be a mere contact. Energies count from the surface before the step, with any arriving gas far away. An imaginary wavenumber is from DFT's curvature along a direction that the optimiser's model gave, so its size is a lower limit. Atoms' moments are Hirshfeld's. Where a molecule has no bound empty level, its LUMO is a state of its box. A d band's centre is taken from 10 eV below the Fermi level to 5 eV above. The dipole is the whole cell's, and is positive where its positive end is on top.", "in_order": [{"state": "the surface before the step", "is": "a minimum", "bonded_neighbours_Å": {"Rh55": "9 Rh at 2.66 to 2.68"}, "bader_charges_e": {"Rh55": -0.05}, "moments_muB": {"cell": 0.5, "Rh55": -0.46}, "work_function_eV": 5.22, "d_band_centres_from_the_fermi_level_eV": {"Rh55": -1.95}, "cell's_moment_by_method_muB": {"r²SCAN+rVV10": 0.5, "rev-vdW-DF2": 0.0, "RPBE": 0.0}, "dipole_e_Å": 0.01}, {"state": "the arriving gas", "is": "a molecule of TaCl₅", "lengths_Å": {"Ta65–Cl67": 2.27}, "bonded_neighbours_Å": {"Ta65": "Cl66 2.27, Cl68 2.27, Cl67 2.27, Cl70 2.32, Cl69 2.32", "Cl67": "Ta65 2.27"}, "bader_charges_e": {"Ta65": 2.56, "Cl67": -0.5}, "homo_lumo_gap_eV": {"r²SCAN+rVV10": 3.79}}, {"state": "the adsorbed complex", "is": "a minimum off the path, the lowest that was found with the gas whole, which may lie at another site", "energy_eV": -3.54, "lengths_Å": {"Ta65–Cl67": 2.36, "Ta65–Rh59": 2.46, "Ta65–Rh55": 2.81}, "bonded_neighbours_Å": {"Rh55": "Cl66 2.40, 9 Rh at 2.66 to 2.81, Ta65 2.81", "Rh59": "Ta65 2.46, 9 Rh at 2.60 to 2.73", "Ta65": "Cl67 2.36, Cl70 2.39, Cl66 2.39, Cl68 2.59, Cl69 2.59, Rh59 2.46, Rh55 2.81, Rh54 2.81", "Cl67": "Ta65 2.36"}, "bader_charges_e": {"Rh55": -0.02, "Rh59": -0.19, "Ta65": 2.17, "Cl67": -0.57, "sum over the atoms from the gas": -0.4}, "moments_muB": {"cell": 2.05, "Rh55": -0.16, "Rh59": -0.1, "Ta65": 0.02, "Cl67": 0.0}, "work_function_eV": 5.57, "dipole_e_Å": -0.2, "other_bonds_since_the_reactants": "Rh54–Ta65, Rh54–Cl70, Rh55–Ta65, Rh55–Cl66, Rh58–Cl68, Rh59–Ta65, Rh60–Cl69, Rh63–Cl68 and 1 more formed"}, {"state": "the path's start", "is": "a minimum", "energy_eV": -3.51, "lengths_Å": {"Ta65–Cl67": 2.6, "Cl67–Rh55": 2.44}, "other_bonds_since_the_reactants": "Rh51–Cl67, Rh53–Cl69, Rh56–Ta65, Rh57–Ta65, Rh57–Cl66, Rh60–Ta65 and Rh60–Cl70 formed"}, {"state": "the saddle", "is": "a saddle", "energy_eV": -3.47, "lengths_Å": {"Ta65–Cl67": 3.0, "Cl67–Rh55": 2.43}, "imaginary_wavenumber_per_cm": 81, "bonded_neighbours_Å": {"Rh55": "Cl67 2.43, 9 Rh at 2.64 to 2.71", "Ta65": "Cl68 2.34, Cl66 2.40, Cl70 2.41, Cl69 2.50, Cl67 3.00, Rh56 2.42, Rh57 2.76, Rh60 2.87", "Cl67": "Rh55 2.43, Rh51 2.44, Ta65 3.00"}, "bader_charges_e": {"Rh55": 0.08, "Ta65": 2.15, "Cl67": -0.47, "sum over the atoms from the gas": -0.39}, "moments_muB": {"cell": 1.88, "Rh55": -0.2, "Ta65": 0.03, "Cl67": -0.01}, "work_function_eV": 5.55, "dipole_e_Å": -0.18, "other_bonds_since_the_reactants": "Rh51–Cl67, Rh53–Cl69, Rh56–Ta65, Rh57–Ta65, Rh57–Cl66, Rh60–Ta65 and Rh60–Cl70 formed"}, {"state": "the path's end", "is": "a minimum", "energy_eV": -3.95, "lengths_Å": {"Ta65–Cl67": 4.16, "Cl67–Rh55": 2.46}, "bonded_neighbours_Å": {"Rh55": "Cl67 2.46, 9 Rh at 2.62 to 2.73", "Ta65": "Cl68 2.31, Cl69 2.43, Cl70 2.44, Cl66 2.45, Rh56 2.34, Rh57 2.72, Rh53 3.09, Rh60 3.26", "Cl67": "Rh50 2.37, Rh51 2.45, Rh55 2.46"}, "bader_charges_e": {"Rh55": 0.08, "Ta65": 2.12, "Cl67": -0.4, "sum over the atoms from the gas": -0.43}, "moments_muB": {"cell": 2.26, "Rh55": -0.21, "Ta65": 0.02, "Cl67": -0.01}, "work_function_eV": 5.26, "dipole_e_Å": -0.03, "other_bonds_since_the_reactants": "Rh50–Cl67, Rh51–Cl67, Rh53–Ta65, Rh53–Cl69, Rh56–Ta65, Rh57–Ta65, Rh57–Cl66, Rh60–Ta65 and 1 more formed"}]}, "structures": {"about": "Positions in Å of the reacting groups and the atoms that hold them, with the vacuum along +z. The slab is periodic in its plane, so two bonded atoms may be printed a cell apart. The minima and saddles are r²SCAN+rVV10's.", "the path's start": "Rh50 4.02 -0.80 12.48; Rh51 2.68 1.56 12.54; Rh53 2.65 6.18 12.56; Rh55 5.34 1.53 12.53; Rh56 3.98 3.87 12.48; Rh57 5.37 6.22 12.64; Rh60 6.73 3.85 12.64; Ta65 4.91 4.42 14.71; Cl66 5.82 6.65 14.97; Cl67 4.27 1.90 14.70; Cl68 4.54 4.14 17.01; Cl69 2.70 5.60 14.87; Cl70 7.18 3.61 14.97", "the saddle": "Rh50 4.02 -0.80 12.48; Rh51 2.67 1.57 12.56; Rh53 2.65 6.19 12.56; Rh55 5.36 1.53 12.52; Rh56 3.98 3.87 12.51; Rh57 5.37 6.23 12.64; Rh60 6.73 3.85 12.64; Ta65 4.83 4.47 14.69; Cl66 5.83 6.63 14.99; Cl67 4.07 1.57 14.57; Cl68 4.32 3.93 16.91; Cl69 2.68 5.74 14.88; Cl70 7.02 3.49 14.99", "the path's end": "Rh50 4.02 -0.82 12.51; Rh51 2.64 1.56 12.53; Rh53 2.65 6.21 12.60; Rh55 5.38 1.55 12.51; Rh56 3.98 3.85 12.59; Rh57 5.37 6.24 12.60; Rh60 6.73 3.86 12.59; Ta65 4.42 4.79 14.69; Cl66 5.69 6.87 14.94; Cl67 4.01 0.67 14.36; Cl68 3.57 3.41 16.33; Cl69 2.46 6.19 15.01; Cl70 6.59 3.72 15.01"}, "notes_on_the_results": {"doubts": ["In r²SCAN+rVV10 this slab is slightly lower with weak magnetic moments, which are probably an artefact of the functional."]}, "run_times": ["search for the step's paths with the learned potential PET-MAD and D3(BJ) (70 atoms): 2,282 s on 16 vCPUs (AMD EPYC).", "first guesses at the step's saddles with the learned potential PET-MAD and D3(BJ) (70 atoms): 331 s on 16 vCPUs (AMD EPYC).", "searches for saddles and their ends with a learned potential, and not DFT, 3 runs (70 atoms): 16 to 33 s each on one shared H100.", "turning groups about their bonds, with no energies: 2 s on 4 vCPUs (AMD EPYC).", "relaxations with a learned potential, and not DFT, 2 runs (70 atoms): 18 to 30 s each on one shared H100.", "checks of the proposed structures with the learned potential PET-MAD and D3(BJ), 2 runs (70 atoms): 20 to 90 s each on 8 vCPUs (AMD EPYC).", "r²SCAN+rVV10 relaxation in our DFT code, with the learned potential PET-MAD choosing the steps (64 atoms): 392 s on 16 vCPUs (Intel Xeon).", "r²SCAN+rVV10 single point in our DFT code, with a search for lower electronic states (64 atoms): 4,854 s on 16 vCPUs (Intel Xeon).", "r²SCAN+rVV10 relaxation in our DFT code, with the learned potential PET-MAD choosing the steps, 8 runs (64 to 70 atoms): 256 to 1,914 s each on 32 vCPUs (AMD EPYC, Intel Xeon).", "r²SCAN+rVV10 single point in our DFT code, with a search for lower electronic states, 11 runs (64 to 70 atoms): 256 to 1,132 s each on 32 vCPUs (AMD EPYC, Intel Xeon).", "r²SCAN+rVV10 relaxation of a molecule in our DFT code, with the learned potential PET-MAD choosing the steps (6 atoms): 18 s on 8 vCPUs (AMD EPYC).", "r²SCAN+rVV10 single point of a molecule in our DFT code, with a search for lower electronic states (6 atoms): 31 s on 8 vCPUs (AMD EPYC).", "r²SCAN+rVV10 search for saddles and their ends in our DFT code, with the learned potential PET-MAD choosing the steps (70 atoms): 52,864 s on 32 vCPUs (Intel Xeon).", "search for the lowest product with the learned potential PET-MAD and D3(BJ) (70 atoms): 291 s on 16 vCPUs (Intel Xeon).", "rev-vdW-DF2 single point in our DFT code, with a search for lower electronic states, 2 runs (64 to 70 atoms): 163 to 192 s each on 32 vCPUs (Intel Xeon).", "RPBE single point in our DFT code, with a search for lower electronic states, 2 runs (64 to 70 atoms): 229 to 246 s each on 32 vCPUs (AMD EPYC, AMD EPYC 9755).", "rev-vdW-DF2 single point of a molecule in our DFT code, with a search for lower electronic states (6 atoms): 35 s on 8 vCPUs (AMD EPYC 9755).", "RPBE single point of a molecule in our DFT code, with a search for lower electronic states (6 atoms): 20 s on 8 vCPUs (AMD EPYC 9755).", "rev-vdW-DF2 single points on 3 structures in our DFT code, with a search for lower electronic states (70 atoms): 405 s on 32 vCPUs (AMD EPYC).", "RPBE single points on 3 structures in our DFT code, with a search for lower electronic states (70 atoms): 477 s on 32 vCPUs (Intel Xeon).", "r²SCAN+rVV10 force constants by finite differences in our DFT code, 4 runs (64 to 70 atoms): 582 to 3,770 s each on 32 vCPUs (AMD EPYC, Intel Xeon).", "r²SCAN+rVV10 force constants by finite differences in our DFT code (6 atoms): 255 s on 8 vCPUs (AMD EPYC 9755)."]}